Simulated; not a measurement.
{"formula": "Zr5GaSn3", "space_group": "P6_3/mcm", "property": "Bader charges", "method": {"name": "r²SCAN, with Bader's analysis of the density", "program": "our DFT code", "known_error": "In our tests on over 100 crystals, our DFT code's and VASP's mean charges of an element differed by 0.01 e in the median, and by about 0.3 e at most, in perchlorates, where our DFT code's match a calculation with all the electrons."}, "notes": ["Sites are numbered by element in the order of the structure's list, and are given only where an element's atoms differ by 0.05 e or more.", "A Bader charge is not an oxidation state: in a salt it's usually smaller, and in an alloy it also counts how the atoms share the space.", "Our own script averages the atoms' charges, and gives any maximum of the density on a bond between two like atoms of a non-metal or metalloid to those atoms.", "Electrons between the atoms, as in an electride, count as an atom's unless the density has a maximum there.", "The values leave out spin–orbit coupling."], "structure": {"cell": {"a": 8.697, "c": 5.892}, "sites": [["Zr", "4d", "1/3", "2/3", 0], ["Zr", "6g", 0.2647, 0, 0.25], ["Ga", "2b", 0, 0, 0], ["Sn", "6g", 0.6111, 0, 0.25]], "relaxed_in": "r²SCAN", "starting_structure": "a measured one from the Crystallography Open Database"}, "values": {"mean_charges_e": {"Zr": 1.16, "Ga": -1.19, "Sn": -1.53}, "charges_of_unlike_sites_e": {"Zr1": 0.97, "Zr2": 1.28}, "mean_basin_volumes_Å3": {"Zr": 16.9, "Ga": 20.9, "Sn": 29.3}}, "ground_state": {"method": "r²SCAN", "program": "our DFT code", "energy_above_hull_meV_per_atom": 0, "magnetic_order": "none"}, "run_times": {"this_property": ["Our DFT code, r²SCAN single point with Bader charges (18 atoms, 324 k-points): 15 s on 16 vCPUs (AMD EPYC)."]}}